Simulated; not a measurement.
{"formula": "Mo2Pd6Ag", "space_group": "P-6m2", "property": "electric field gradients and quadrupole couplings", "method": {"name": "r²SCAN", "program": "our DFT code", "known_error": "In our tests on 74 crystals, 83 quadrupole couplings of various elements lay typically 10% from the measured ones, and within 25% four times in five, though small ones can be far off."}, "notes": ["The gradients are for atoms at rest. Vzz is the tensor's principal value of largest size. A coupling is the size of eQVzz/h, for the isotope's tabulated quadrupole moment Q (Stone, IAEA, INDC(NDS)-0833, 2021). A site's number counts its element's sites in the structure's order."], "caution": "Some of these results are doubtful; see the notes after them.", "structure": {"cell": {"a": 2.788, "c": 20.611}, "sites": [["Mo", "2g", 0, 0, 0.3301], ["Pd", "2g", 0, 0, 0.1138], ["Pd", "2h", "1/3", "2/3", 0.2258], ["Pd", "2h", "1/3", "2/3", 0.4357], ["Ag", "1c", "1/3", "2/3", 0]], "relaxed_in": "r²SCAN", "starting_structure": "a calculated one from the Alexandria database"}, "values": {"sites": {"Mo": {"Vzz_1e21_V_per_m2": 1.82, "asymmetry": 0.0, "Vzz_axis": "along c", "isotope": "95Mo", "quadrupole_coupling_size_MHz": 0.966, "highest_NQR_line_MHz": 0.29}, "Pd1": {"Vzz_1e21_V_per_m2": -0.51, "asymmetry": 0.0, "isotope": "105Pd", "quadrupole_coupling_size_MHz": 8.14, "highest_NQR_line_MHz": 2.44}, "Pd2": {"Vzz_1e21_V_per_m2": 6.39, "asymmetry": 0.0, "isotope": "105Pd", "quadrupole_coupling_size_MHz": 102, "highest_NQR_line_MHz": 30.6}, "Pd3": {"Vzz_1e21_V_per_m2": 8.52, "asymmetry": 0.0, "isotope": "105Pd", "quadrupole_coupling_size_MHz": 136, "highest_NQR_line_MHz": 40.8}, "Ag": {"Vzz_1e21_V_per_m2": -2.86, "asymmetry": 0.0}}}, "ground_state": {"method": "r²SCAN", "program": "our DFT code", "energy_above_hull_meV_per_atom": 71, "magnetic_order": "none"}, "notes_on_the_results": {"notes": ["At Mo, a coarser mesh of k-points changes the gradient by 5%.", "By Löwdin's projections, Mo's d orbitals hold 5.19 electrons, and dxy + dx²−y² − (dxz + dyz)/2 − dz² is +0.24, with z along the axis of Vzz. These counts move charge from anions to cations, so they compare only between sites with like neighbours, and to about 0.03 electron. A positive imbalance makes Vzz more positive, but uneven p orbitals, which aren't counted, often outweigh it.", "The gradient at Pd1, Pd2 and Pd3 is what is left of large parts that cancel. In our repeats of gradients over 0.3 × 10²¹ V/m² that passed our other checks, our DFT code's and VASP's sizes differed by over a quarter at 3 of 36 sites of Pd and 12 of 55 of Pt.", "At Pd1, Pd2, Pd3 and Ag, a coarser mesh of k-points may change the gradient by up to a quarter, or by 0.04 × 10²¹ V/m² where it is small."]}, "run_times": {"this_property": ["Our DFT code, r²SCAN single point with electric field gradients (9 atoms, 3,364 k-points): 34 s on 16 vCPUs (AMD EPYC).", "Our DFT code, r²SCAN single point with electric field gradients (9 atoms, 2,116 k-points): 2.6 min on 4 vCPUs (Intel Xeon).", "Our DFT code, r²SCAN single point (9 atoms, 972 k-points): 68 s on 4 vCPUs (Intel Xeon).", "Together these used 24 vCPU-minutes."]}}